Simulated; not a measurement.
{"formula": "Bi3FeCr2O12", "space_group": "C2/c", "property": "band gap", "method": {"name": "HSE06, without phonons or spin–orbit coupling, but for the values that name the coupling", "program": "dft", "known_error": "In our tests on 44 magnetic insulators of 3d metals, HSE06 missed the measured gap, mostly an edge of absorption, by 0.7 eV on average, and was usually too wide."}, "notes": ["Excitations within a partly filled d shell can absorb light far below this gap.", "That is with the moments along c, and is only an estimate, since a magnet's band edges may be other states in the two methods.", "The remaining notes are on the crystal's structure and ground state.", "r²SCAN+U can choose the wrong magnetic order, or give one to a crystal that really has none."], "values": {"band_gap_eV": 2.83, "gap_type": null, "least_direct_gap_eV": null, "band_gap_with_spin_orbit_eV": 2.83, "sizes_of_the_largest_moments_within_atomic_spheres_μB": {"Fe": 3.9, "O": 0.13}}, "structure": {"cell": {"a": 16.467, "b": 11.802, "c": 5.148, "beta": 105.66}, "sites": [["Bi", "4e", 0, 0.1621, 0.25], ["Bi", "8f", 0.1574, 0.3853, 0.4141], ["Fe", "4e", 0, 0.6067, 0.25], ["Cr", "8f", 0.1655, 0.1304, 0.9269], ["O", "8f", 0.0482, 0.3025, 0.5224], ["O", "8f", 0.0897, 0.0559, 0.7386], ["O", "8f", 0.0896, 0.4622, 0.0242], ["O", "8f", 0.1215, 0.2119, 0.1279], ["O", "8f", 0.208, 0.2058, 0.7337], ["O", "8f", 0.2404, 0.0513, 0.1173]], "relaxed_in": "r²SCAN+U (U = 2.5 eV on Fe and 1 eV on Cr)", "starting_structure": "a guess, made by putting other elements into another crystal's structure, and relaxing or resizing it with learned potentials"}, "ground_state": {"method": "r²SCAN+U", "program": "dft", "energy_above_hull_meV_per_atom": 0, "band_gap_eV": 2.01, "band_gap_with_spin_orbit_eV": 2.0, "magnetic_order": "antiferromagnetic"}, "notes_on_the_results": {"notes": ["Whether the gap is direct is left open, since the calculated cell, of 72 atoms, is nearly 6 copies of a smaller one, whose bands it folds together.", "Spin–orbit coupling doesn't change the gap in r²SCAN+U on this structure, and so is taken not to change HSE06's."]}, "run_times": {"this_property": ["HSE06 single point with band energies (72 atoms, 8 k-points, bands at 3 k-points, spin-polarised): 2.7 min on 32 vCPUs (AMD EPYC)."]}}